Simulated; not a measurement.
{"formula": "MgCrV(PO4)2F2", "space_group": "P-1", "property": "a calculation that gave no result", "of": {"calculation": "a core-hole calculation", "settings": {"element": "F"}}, "method": {"name": "a core-hole calculation in r²SCAN, for the crystal as relaxed in r²SCAN+U (U = 1 eV on Cr and 1 eV on V)", "program": "VASP 6.6.1"}, "notes": ["The remaining notes are on the crystal's structure and ground state.", "In our tests on oxides, the gap in r²SCAN with a U missed measured ones by 0.5 eV on average, and was about as often too wide as too narrow.", "r²SCAN+U can choose the wrong magnetic order, or give one to a crystal that really has none."], "structure": {"cell": {"a": 5.087, "b": 5.384, "c": 7.277, "alpha": 110.87, "beta": 108.65, "gamma": 91.8}, "sites": [["Mg", "1a", 0, 0, 0], ["Cr", "1c", 0, 0.5, 0], ["V", "1f", 0.5, 0, 0.5], ["P", "2i", 0.3834, 0.6038, 0.7453], ["O", "2i", 0.1791, 0.6812, 0.8688], ["O", "2i", 0.3095, 0.3103, 0.0897], ["O", "2i", 0.3231, 0.3014, 0.6261], ["O", "2i", 0.3466, 0.769, 0.6112], ["F", "2i", 0.1443, 0.8538, 0.2311]], "relaxed_in": "r²SCAN+U (U = 1 eV on Cr and 1 eV on V)", "starting_structure": "a calculated one from the Materials Project"}, "ground_state": {"method": "r²SCAN+U", "program": "our DFT code", "energy_above_hull_meV_per_atom": 39, "magnetic_order": "antiferromagnetic"}, "notes_on_the_results": {"notes": ["The electrons did not reach self-consistency."]}, "run_times": {"this_calculation": ["VASP, r²SCAN ground state with its core levels (30 atoms, 120 k-points, spin-polarised): 34 min on 16 vCPUs (Intel Xeon).", "VASP, r²SCAN ΔSCF core-level binding energy from a ground state and a core-hole run, with its SCF unconverged (120 atoms, 8 k-points, spin-polarised): 5.1 h on 16 vCPUs (AMD EPYC).", "Together these used 91 vCPU-hours."]}}